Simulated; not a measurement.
{"formula": "Sb1.75Bi0.25Se3", "space_group": "Pnma", "property": "random alloy", "of": {"alloy": "(Sb1-xBix)2Se3", "x": 0.125}, "method": {"name": "r²SCAN+rVV10 on a special quasirandom cell of 80 atoms, at 0 K and without the entropy of mixing; the gap is HSE06's without spin–orbit coupling, self-consistent on one k-point, plus what a dense mesh adds in the end members, and with degenerate band edges averaged", "program": "The DFT code, and icet 4.0 for the arrangement", "known_error": "In our tests on 56 compounds of Tl, Pb or Bi, HSE06 without spin–orbit coupling missed the measured gap by 0.5 eV on average, and was usually too wide."}, "notes": ["A point with no name holds a band edge of an end member, and in the alloy may lie on a valley's slope.", "The cell holds only 4 Bi atoms, so it is a rough stand-in for a random alloy, above all for the bowing.", "The distances are means over each shared site's 3 or 5 nearest atoms.", "Bi is spread evenly over 2 kinds of site, though real atoms may prefer one.", "The formation energy is relative to rhombohedral Bi, rhombohedral Sb and trigonal Se.", "Coordinates of k are in the reciprocal axes of the conventional cell."], "caution": "Some of these results are doubtful; see the notes after them.", "values": {"band_gap_eV": 1.45, "band_gap_with_spin_orbit_eV": 1.26, "gap_type": null, "valence_top_at": "near k = (0, 0, 0.18)", "conduction_bottom_at": "near k = (0, 0, 0.18)", "gaps_to_the_conduction_edge_at_other_points_eV": {"near k = (0.27, 0.29, 0)": 1.6, "near k = (0, 0.14, 0)": 1.63, "zone-boundary point k = (0.5, 0, 0)": 1.65}, "bowing_at_this_x_eV": 0.13, "bowing_with_spin_orbit_eV": 0.51, "end_members_gaps_in_this_structure_eV": {"Sb2Se3": 1.45, "Bi2Se3": 1.54}, "mixing_energy_meV_per_atom": 0.4, "interaction_parameter_eV_per_shared_site": 0.01, "formation_energy_eV_per_atom": -0.306, "density_g_per_cm3": 5.98, "volume_Å3_per_atom": 27.91, "volume_above_vegards_law_percent": 0.1, "mean_nearest_neighbour_distances_Å": {"Sb–Se": 2.78, "Bi–Se": 2.87}}, "structure": {"cell": {"a": 12.021, "b": 4.007, "c": 11.588}, "sites": [[{"Sb": 0.875, "Bi": 0.125}, "4c", 0.0284, 0.25, 0.1706], [{"Sb": 0.875, "Bi": 0.125}, "4c", 0.3542, 0.25, 0.9611], ["Se", "4c", 0.0531, 0.25, 0.6296], ["Se", "4c", 0.2109, 0.25, 0.3054], ["Se", "4c", 0.3724, 0.25, 0.5536]], "relaxed_in": "r²SCAN+rVV10", "starting_structure": "one between the relaxed Sb2Se3 and Bi2Se3, both begun in the structure of Sb2Se3, which is a measured one from the Crystallography Open Database"}, "ground_state": {"method": "r²SCAN+rVV10", "program": "dft", "energy_above_hull_meV_per_atom": 0}, "notes_on_the_results": {"notes": ["The direct and indirect gaps are too close to tell which is the smaller.", "The gap with spin–orbit coupling is HSE06's, less the 0.19 eV that the coupling takes from r²SCAN+rVV10's gap in this cell.", "The structure is the supercell's average, in Sb2Se3's symmetry, and the atoms lie up to 0.11 Å from its sites. A learned potential took the relaxation's first steps, and DFT finished it."]}, "run_times": {"this_property": ["r²SCAN+rVV10 single point, 2 runs (20 atoms): 16 s (12 k-points) and 2.4 min (20 k-points, spin-polarised) on 4 vCPUs.", "r²SCAN+rVV10 relaxation (20 atoms, 20 k-points, 9 steps): 46 s on 16 vCPUs (Intel Xeon).", "r²SCAN+rVV10 relaxation (20 atoms, 84 k-points, 6 steps): 5 s on one H100 GPU.", "r²SCAN+rVV10 single point with band energies, 3 runs (20 atoms, 20 k-points): from 31 s (bands at 41 k-points) to 59 s (bands at 37 k-points) on 4 vCPUs, summing to 2.2 min.", "r²SCAN+rVV10+SOC single point with band energies (20 atoms, 12 k-points, bands at 15 k-points): 2.5 min on 4 vCPUs (Intel Xeon Platinum 8375C).", "The learned potential PET-MAD, first guess at the structure, which DFT may not use (20 atoms): 19 s on 4 vCPUs (AMD EPYC).", "r²SCAN+rVV10 single point, 3 runs (20 atoms): from 22 s (32 k-points) to 36 s (20 k-points, spin-polarised) on 4 vCPUs (AMD EPYC), summing to 82 s.", "r²SCAN+rVV10 relaxation, 3 runs: from 15 s (20 atoms, 84 k-points, 2 steps) to 4.0 min (80 atoms, 2×2×2 k-mesh, 8 steps) on 16 vCPUs (AMD EPYC), summing to 4.7 min.", "r²SCAN+rVV10 single point with band energies, 5 runs: from 17 s (20 atoms, 20 k-points, bands at 22 k-points) to 54 s (80 atoms, 1 k-point, bands at 5 k-points) on 16 vCPUs (AMD EPYC), summing to 2.4 min.", "r²SCAN+rVV10 single point with band energies, 2 runs (20 atoms, 4 k-points, bands at 6 k-points): 18 to 20 s each on 4 vCPUs (AMD EPYC).", "The learned potential PET-MAD, relaxations of the shaken end members, with the choice of their supercell (80 atoms): 34 s on 4 vCPUs (Intel Xeon).", "HSE06 single point with band energies, 2 runs (20 atoms, 32 k-points, bands at 6 k-points): 35 to 50 s each on 32 vCPUs (AMD EPYC).", "HSE06 single point with band energies, 2 runs (20 atoms, 4 k-points, bands at 6 k-points): 80 to 95 s each on 16 vCPUs (AMD EPYC).", "icet and the learned potential PET-MAD, search for a special quasirandom structure, and its relaxation to start DFT from (80 atoms): 45 s on 4 vCPUs (Intel Xeon).", "r²SCAN+rVV10+SOC single point with band energies, 3 runs: from 16 s (20 atoms, 4 k-points, bands at 6 k-points) to 1.7 min (80 atoms, 1 k-point, bands at 1 k-point) on 16 vCPUs (AMD EPYC), summing to 2.3 min.", "HSE06 single point with unfolded bands (80 atoms, 1 k-point, bands at 4 k-points): 47 min on 32 vCPUs (AMD EPYC).", "Together these used 30 vCPU-hours and 5 s of an H100.", "Of these, the runs added for a random alloy's supercell (methods run: r²SCAN+rVV10, a learned potential, HSE06, r²SCAN+rVV10+SOC) used 30 vCPU-hours and 5 s of an H100.", "A calculation may also rest on runs that weren't added for it.", "Its runs, timed or not, include those on its pure end members."]}}